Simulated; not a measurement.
{"formula": "Ti3TeSe6", "space_group": "P-3m1", "property": "a calculation that gave no result", "of": {"calculation": "magnetocrystalline anisotropy", "settings": {"functional": "r2SCAN", "self-consistent": false}}, "method": {"name": "magnetocrystalline anisotropy, for the crystal as relaxed in r²SCAN+rVV10", "program": "dft"}, "caution": "The crystal's structure or ground state is in some doubt; see the notes after the results.", "structure": {"cell": {"a": 3.489, "c": 22.381}, "sites": [["Ti", "1a", 0, 0, 0], ["Ti", "2c", 0, 0, 0.2745], ["Te", "1b", 0, 0, 0.5], ["Se", "2d", "1/3", "2/3", 0.069], ["Se", "2d", "1/3", "2/3", 0.3436], ["Se", "2d", "1/3", "2/3", 0.7946]], "relaxed_in": "r²SCAN+rVV10", "starting_structure": "a calculated one from the Open Quantum Materials Database"}, "ground_state": {"method": "r²SCAN+rVV10", "program": "dft", "energy_above_hull_meV_per_atom": 88, "magnetic_order": "ferromagnetic", "kind_of_order_is_decided_in_this_method": false}, "notes_on_the_results": {"notes": ["The anisotropy is not settled, since spin–orbit coupling cants the spins or mixes the levels too strongly for second variation to hold. Second variation gives K = 0.98 MJ/m³, which isn't given as a value. Spin–orbit coupling is added to the collinear state by second variation. In r²SCAN the spin moments within atomic spheres are Te 0.26 μB. The finest k-mesh has 6,075 points, with 134 empty bands and a smearing of 0.1 eV.", "The remaining notes are on the crystal's structure and ground state.", "The magnetic order is undecided, since the lowest states are too close to rank with confidence. DFT often gives a metal weak moments that the real one lacks, so this one's may not be real."]}, "run_times": {"this_calculation": ["r²SCAN single point with force-theorem magnetic anisotropy, 3 runs (10 atoms, 225 k-points, spin-polarised): from 97 s to 9.4 min (6,075-point k-mesh for the non-self-consistent bands) on 16 vCPUs (Intel Xeon), summing to 14 min.", "pymatgen, Ewald sums of magnetic dipoles: 2 s on 4 vCPUs (AMD EPYC).", "Together these used 3.8 vCPU-hours."]}}